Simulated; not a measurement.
{"formula": "PrRu4P12", "space_group": "Im-3", "property": "the elastic constants, and the bulk, shear and Young's moduli", "method": {"name": "small strains, starting from the crystal as relaxed in PBE", "program": "our DFT code", "run_in": "PBE", "as_run": ["Our DFT code strained the relaxed crystal, in PBE."], "in_general": "The cell is strained slightly along each independent direction, its atoms are relaxed, and the elastic constants are read from the stresses, in the ground state's own method and magnetic order. The moduli are Hill's means for a dense polycrystal at 0 K. They say how a perfect crystal gives at first, and nothing of when it yields or breaks. Our DFT code, VASP or ABINIT gives the forces and stresses, and our own scripts fit the constants to them. Outside our DFT code they also relax the atoms, and they correct VASP's stress for its cutoff.", "caveats": ["Our PAW files hold the 4f electrons of Pr in the core, as those of a trivalent ion, so its 4f moments and levels are left out unless a method treats that shell by name."]}, "notes": ["Our DFT code strained the relaxed crystal, in PBE."], "values": {"bulk_modulus_in_GPa": 164, "shear_modulus_in_GPa": 100, "Young's_modulus_in_GPa": 250}, "structure": {"cell": {"a": 8.105}, "sites": [["Pr", "2a", 0, 0, 0], ["Ru", "8c", 0.25, 0.25, 0.25], ["P", "24g", 0, 0.1441, 0.3577]], "relaxed_in": "PBE", "starting_structure": "a calculated one from the Materials Project"}, "notes_on_the_results": {"notes": ["Elastic constants in GPa (atoms relaxed under strains of about 2%): C₁₁ = 294, C₁₂ = 98.7, C₄₄ = 102.", "A polycrystal, by Hill's mean: bulk modulus 164 GPa, shear modulus 100 GPa, Young's modulus 250 GPa, Poisson's ratio 0.25."]}, "run_times": {"this_calculation": ["Our DFT code, PBE relaxation in a fixed cell for the elastic constants, 2 runs (17 atoms, 10×10×10 k-mesh): 53 s (5 steps) and 56 s (4 steps) on 16 vCPUs (AMD EPYC)."]}}